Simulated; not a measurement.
{"formula": "Ba3Pt4Al4", "space_group": "Cmcm", "property": "Raman spectrum", "method": {"name": "harmonic modes at Γ, from force constants by perturbation theory in r²SCAN", "program": "The DFT code, with our own scripts for the modes and their symmetries", "known_error": "In our tests on 8 metals, half of 23 measured Raman lines were met within 2.1%, but three were 13 to 15% off."}, "notes": ["The lines' areas aren't calculated.", "The k-points can move a metal's low modes far: in our tests a denser mesh raised one by half in one metal, and made a large imaginary one real in another.", "The values leave out spin–orbit coupling."], "caution": "Some of these results are doubtful; see the notes after them.", "values": {"lines_allowed_by_symmetry": 33, "strongest_line_cm-1": null, "strongest_line_percent_of_area": null, "strongest_line_efficiency_1e-9_per_cm_per_sr": null, "total_efficiency_1e-9_per_cm_per_sr": null, "lines": [{"frequency_cm-1": 19, "symmetry": "Ag", "kinetic_energy_and_motion": "Pt 71%, Ba 18%"}, {"frequency_cm-1": 41, "symmetry": "B1g", "kinetic_energy_and_motion": "Pt 74%, Ba 15%"}, {"frequency_cm-1": 44, "symmetry": "B3g", "kinetic_energy_and_motion": "Ba 82%, Pt 16%"}, {"frequency_cm-1": 48, "symmetry": "B1g", "kinetic_energy_and_motion": "Ba 89%"}, {"frequency_cm-1": 49, "symmetry": "B2g", "kinetic_energy_and_motion": "Pt 81%"}, {"frequency_cm-1": 56, "symmetry": "B1g", "kinetic_energy_and_motion": "Pt 76%, Ba 21%"}, {"frequency_cm-1": 56, "symmetry": "B3g", "kinetic_energy_and_motion": "Pt 83%"}, {"frequency_cm-1": 63, "symmetry": "B2g", "kinetic_energy_and_motion": "Pt 84%"}, {"frequency_cm-1": 71, "symmetry": "Ag", "kinetic_energy_and_motion": "Pt 88%"}, {"frequency_cm-1": 75, "symmetry": "B2g", "kinetic_energy_and_motion": "Ba 86%"}, {"frequency_cm-1": 78, "symmetry": "B3g", "kinetic_energy_and_motion": "Pt 76%, Ba 20%"}, {"frequency_cm-1": 79, "symmetry": "B1g", "kinetic_energy_and_motion": "Ba 85%, Pt 15%"}, {"frequency_cm-1": 81, "symmetry": "B2g", "kinetic_energy_and_motion": "Ba 82%, Pt 17%"}, {"frequency_cm-1": 84, "symmetry": "Ag", "kinetic_energy_and_motion": "Ba 70%, Pt 29%"}, {"frequency_cm-1": 87, "symmetry": "B3g", "kinetic_energy_and_motion": "Pt 77%, Ba 22%"}, {"frequency_cm-1": 90, "symmetry": "B1g", "kinetic_energy_and_motion": "Ba 84%, Pt 15%"}, {"frequency_cm-1": 92, "symmetry": "Ag", "kinetic_energy_and_motion": "Pt 75%, Ba 22%"}, {"frequency_cm-1": 98, "symmetry": "B3g", "kinetic_energy_and_motion": "Ba 61%, Pt 38%"}, {"frequency_cm-1": 103, "symmetry": "B1g", "kinetic_energy_and_motion": "Pt 92%"}, {"frequency_cm-1": 104, "symmetry": "Ag", "kinetic_energy_and_motion": "Ba 66%, Pt 33%"}, {"frequency_cm-1": 106, "symmetry": "Ag", "kinetic_energy_and_motion": "Pt 85%"}, {"frequency_cm-1": 221, "symmetry": "B3g", "kinetic_energy_and_motion": "Al 98%"}, {"frequency_cm-1": 222, "symmetry": "B2g", "kinetic_energy_and_motion": "Al 95%"}, {"frequency_cm-1": 240, "symmetry": "Ag", "kinetic_energy_and_motion": "Al 90%"}, {"frequency_cm-1": 243, "symmetry": "B1g", "kinetic_energy_and_motion": "Al 92%"}, {"frequency_cm-1": 257, "symmetry": "B1g", "kinetic_energy_and_motion": "Al 89%"}, {"frequency_cm-1": 266, "symmetry": "B2g", "kinetic_energy_and_motion": "Al 97%"}, {"frequency_cm-1": 278, "symmetry": "B3g", "kinetic_energy_and_motion": "Al 95%"}, {"frequency_cm-1": 282, "symmetry": "Ag", "kinetic_energy_and_motion": "Al 96%"}, {"frequency_cm-1": 301, "symmetry": "B3g", "kinetic_energy_and_motion": "Al 95%"}, {"frequency_cm-1": 317, "symmetry": "B1g", "kinetic_energy_and_motion": "Al 100%"}, {"frequency_cm-1": 322, "symmetry": "Ag", "kinetic_energy_and_motion": "Al 98%"}, {"frequency_cm-1": 345, "symmetry": "Ag", "kinetic_energy_and_motion": "Al 94%"}], "optical_modes_by_where_symmetry_allows_them": {"Raman": "10Ag + 9B1g + 6B2g + 8B3g", "infrared": "8B1u + 10B2u + 7B3u", "neither Raman nor infrared": "5Au"}}, "structure": {"cell": {"a": 10.707, "b": 8.179, "c": 12.011}, "sites": [["Ba", "4c", 0, 0.0085, 0.25], ["Ba", "8e", 0.22, 0, 0], ["Pt", "8f", 0, 0.3113, 0.5735], ["Pt", "8g", 0.189, 0.3322, 0.25], ["Al", "8f", 0, 0.385, 0.1273], ["Al", "8g", 0.1328, 0.6333, 0.25]], "relaxed_in": "r²SCAN", "starting_structure": "a calculated one from the Materials Project"}, "ground_state": {"method": "r²SCAN", "program": "dft", "energy_above_hull_meV_per_atom": 16, "magnetic_order": "none"}, "notes_on_the_results": {"notes": ["In r²SCAN the crystal has no gap, so any laser would be in resonance.", "The lowest frequency is too near zero to tell whether the crystal would distort, since for such a vibration a real one under 20 cm⁻¹ can't be told from an imaginary one.", "A separate calculation of its harmonic spectrum, by frozen waves, found no imaginary mode at its own wavevectors."]}, "run_times": {"this_property": ["r²SCAN DFPT Γ-point phonons with their ground state (22 atoms, 180 k-points): 41 min on 16 vCPUs (AMD EPYC)."]}}